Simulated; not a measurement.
{"formula": "CsAg2Cl3", "space_group": "Immm", "property": "effective masses", "method": {"name": "r²SCAN+rVV10 without spin–orbit coupling or phonons, as the bare bands' conductivity masses, averaged over each edge's carriers at 300 K", "program": "The DFT code and BoltzTraP2 26.3.1", "known_error": "In our tests against HSE06 with spin–orbit coupling, r²SCAN's mean masses were 8% off for the electrons of 12 semiconductors and 13% off for the holes of nine, which were mostly too light."}, "notes": ["A carrier's mass is the harmonic mean over directions.", "The distance to the next band is the least at one k-point, among the states within 0.1 eV of the edge.", "Values are capped at 50 mₑ. A heavier mass is only rough, and the interpolation's noise can make it far too light.", "Coordinates of k are in the reciprocal axes of the conventional cell.", "The remaining notes are on the crystal's structure and ground state.", "r²SCAN+rVV10 puts Cu's and Ag's filled d levels too high, so such a compound's gap is typically 1 to 2 eV too narrow, and can close."], "structure": {"cell": {"a": 4.416, "b": 5.539, "c": 13.489}, "sites": [["Cs", "2a", 0, 0, 0], ["Ag", "4i", 0, 0, 0.3099], ["Cl", "2c", 0.5, 0.5, 0], ["Cl", "4j", 0.5, 0, 0.2042]], "relaxed_in": "r²SCAN+rVV10", "starting_structure": "a calculated one, made by putting other elements into a structure from the Materials Project or the Crystallography Open Database and relaxing it with the learned potential PET-OMat"}, "values": {"electron_mass_mₑ": 0.38, "electron_masses_by_direction_mₑ": {"along c": 0.35, "along b": 0.38, "along a": 0.39}, "electron_density_of_states_mass_mₑ": 0.37, "effective_density_of_conduction_states_at_300_K_per_cm3": 5.7e+18, "conduction_bottom_at": "Γ", "distance_to_the_next_conduction_band_eV": 2.19, "hole_mass_mₑ": 1.1, "hole_masses_by_direction_mₑ": {"along b": 0.42, "along a": 3.3, "along c": "over 50"}, "hole_density_of_states_mass_mₑ": 3.4, "effective_density_of_valence_states_at_300_K_per_cm3": 1.6e+20, "valence_top_at": "zone-boundary point k = (0.5, 0.5, 0)", "distance_to_the_next_valence_band_eV": 0.37}, "ground_state": {"method": "r²SCAN+rVV10", "program": "dft", "energy_above_hull_meV_per_atom": 7, "magnetic_order": "none"}, "notes_on_the_results": {"notes": ["Holes, whose edge lies at the zone-boundary point k = (0.5, 0.5, 0): 0.42 mₑ along b, 3.31 along a and 52 along c, with a harmonic mean of 1.11. Their density-of-states mass, with all bands and valleys, is 3.44 mₑ. At the edge's own wavevector, the next band lies 0.46 eV lower. Among the states within 0.1 eV of the edge, that vertical distance falls to about 0.37 eV."]}, "run_times": {"this_property": ["r²SCAN+rVV10 single point with band energies, 2 runs (6 atoms, 64 k-points): 10 s (bands at 65 k-points) and 10 s (bands at 39 k-points) on 4 vCPUs (AMD EPYC).", "r²SCAN+rVV10 single point with band energies, 4 runs (6 atoms, 64 k-points): from 8 s (bands at 202 k-points) to 14 s (bands at 320 k-points) on 16 vCPUs (AMD EPYC), summing to 40 s.", "BoltzTraP2, band interpolation and Boltzmann transport (6 atoms, 3 bands, 521 irreducible k-points): 18 s on 4 vCPUs (AMD EPYC).", "Together these used 13 vCPU-minutes."]}}